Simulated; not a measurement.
{"formula": "Cu2MgCr4S8", "space_group": "R-3m", "property": "band gap", "method": {"name": "HSE06, without phonons or spin–orbit coupling", "program": "dft", "known_error": "In our tests on 44 magnetic insulators of 3d metals, HSE06 missed the measured gap, mostly an edge of absorption, by 0.7 eV on average, and was usually too wide."}, "notes": ["The least direct gap is taken within one spin.", "HSE06's band edges were sought on its k-mesh, at points where the ground state's bands lie at or near their edges, and where its own levels pointed to a narrower gap. So a place that symmetry doesn't fix is usually taken from those bands, and is only rough.", "HSE06 can open a false gap in a magnetic chalcogenide, pnictide or intermetallic compound of V, Cr, Fe, Co or Ni that is really a metal, or make a real gap far too wide: in one of our tests three times the measured one.", "Coordinates of k are in the reciprocal axes of the conventional cell.", "The remaining notes are on the crystal's structure and ground state.", "r²SCAN can choose the wrong magnetic order, or give one to a crystal that really has none."], "caution": "The crystal's structure or ground state is in some doubt; see the notes after the results.", "values": {"band_gap_eV": 0.98, "gap_type": "indirect", "valence_top_at": "Γ", "conduction_bottom_at": "zone-boundary point k = (0, 0.5, 1)", "least_direct_gap_eV": 1.62, "least_direct_gap_at": "near k = (0, 0.42, 0.9)"}, "structure": {"cell": {"a": 6.999, "c": 17.822}, "sites": [["Cu", "6c", 0, 0, 0.1406], ["Mg", "3a", 0, 0, 0], ["Cr", "3b", 0, 0, 0.5], ["Cr", "9e", 0.5, 0, 0], ["S", "6c", 0, 0, 0.2635], ["S", "18h", 0.1576, 0.8424, 0.5852]], "relaxed_in": "r²SCAN", "starting_structure": "a calculated one from the Materials Project"}, "ground_state": {"method": "r²SCAN", "program": "dft", "energy_above_hull_meV_per_atom": 20, "band_gap_eV": 0.49, "magnetic_order": "ferromagnetic"}, "notes_on_the_results": {"notes": ["Both edges belong to the majority spin.", "The remaining notes are on the crystal's structure and ground state.", "Learned potentials relaxed some other structures of this formula and put them higher, and DFT didn't calculate them, so one may still be lower."]}, "run_times": {"this_property": ["HSE06 single point with band energies (15 atoms, 3×3×3 k-mesh, bands at 3 k-points, spin-polarised): 37 s on 16 vCPUs (AMD EPYC).", "PBEsol+U single point, 6 runs (15 atoms, 16 k-points, spin-polarised): 10 to 24 s each on 4 vCPUs (AMD EPYC), summing to 99 s.", "PBEsol+U search for the lowest filling of the orbitals (15 atoms, 16 k-points, spin-polarised, light settings): 36 s on 4 vCPUs (AMD EPYC).", "HSE06 single point with band energies (15 atoms, 3×3×3 k-mesh, bands at 3 k-points, spin-polarised): 1.7 min on 16 vCPUs (AMD EPYC).", "Together these used 46 vCPU-minutes."]}}